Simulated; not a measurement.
{"formula": "LaYGa2O6", "space_group": "Pmc2_1", "property": "band gap", "method": {"name": "HSE06, without phonons or spin–orbit coupling, but for the values that name the coupling", "program": "dft", "known_error": "In our tests on crystals other than halides to which it gave 4 to 6 eV, HSE06 missed 14 measured band gaps by 0.4 eV on average, nearly always too narrow, and 28 edges of absorption by as much, either way."}, "notes": ["Coordinates of k are in the reciprocal axes of the conventional cell."], "structure": {"cell": {"a": 7.711, "b": 5.383, "c": 5.522}, "sites": [["La", "2a", 0, 0.2398, 0], ["Y", "2b", 0.5, 0.2626, 0.1002], ["Ga", "4c", 0.2577, 0.2471, 0.5421], ["O", "2a", 0, 0.32, 0.5513], ["O", "2b", 0.5, 0.1486, 0.5058], ["O", "4c", 0.2153, 0.0468, 0.243], ["O", "4c", 0.3063, 0.4565, 0.8335]], "relaxed_in": "r²SCAN", "starting_structure": "a calculated one from the Open Quantum Materials Database"}, "values": {"band_gap_eV": 5.44, "gap_type": "indirect", "valence_top_at": "zone-boundary point k = (0.5, 0.5, 0)", "conduction_bottom_at": "Γ", "least_direct_gap_eV": 5.63, "least_direct_gap_at": "Γ", "band_gap_with_spin_orbit_eV": 5.43}, "ground_state": {"method": "r²SCAN", "program": "dft", "energy_above_hull_meV_per_atom": 37, "band_gap_eV": 4.42, "magnetic_order": "none"}, "notes_on_the_results": {"notes": ["The gap with spin–orbit coupling is HSE06's, less the 0.01 eV that the coupling takes from the gap in r²SCAN on this structure."]}, "run_times": {"this_property": ["HSE06 single point with band energies (20 atoms, 24 k-points, bands at 4 k-points): 24 s on 16 vCPUs (AMD EPYC).", "r²SCAN+SOC single point with band energies (20 atoms, 36 k-points, with a search for the band edges over many further k-points): 69 s on 16 vCPUs (AMD EPYC).", "Together these used 25 vCPU-minutes.", "Of these, the runs added for a study of the band edges with spin–orbit coupling (methods run: r²SCAN+SOC) used 18 vCPU-minutes.", "A calculation may also rest on runs that weren't added for it."]}}